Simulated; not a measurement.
{"material": "amorphous SiO₂/largely crystalline HfO₂ with an oxide layer of 50% Ge and 50% La, at 3.6×10¹⁴ cations/cm²", "family": "thinner and thicker dipole layers between amorphous silica and largely crystalline hafnia", "design": {"dopant": "La", "codopant": "Ge", "share": 50, "cations": 4}, "added_cations_1e14_per_cm2": {"Ge": 1.81, "La": 1.81}, "method": "Learned potentials made this structure. NEP89 quenched the two films, and PET-MAD relaxed them, and then, with every mass set to 25 u, melted the middle of the stack at 5000 K, held it at 3200 K for 4.5 ps, cooled it to 1400 K in 9 ps and then to 100 K, and relaxed it. r²SCAN at 500 eV (PAW, Γ point, dipole correction) then relaxed it for up to 12 steps, towards 0.12 eV/Å. Atoms tagged 0 stayed where the potentials put them, and those tagged 2 moved as one body. The undoped stacks' and crystalline oxides' values were calculated beforehand in the DFT code, with the same PAW files. A threshold shift is the vacuum step of a blank, which is the same stack with a layer of HfO₂, less this stack's. The blank's layer has as many cations as this one. What HSE06 adds to the blank is taken from a blank with eight. No cell was tested for whether bonds still join the silica to the hafnia.", "check_against_measurements": "At this dose the method failed its check. With La, Al and Y, mean shifts from the blank were 0.165 V off, where predicting no shift gives 0.166, though the three came out in the measured order. From the stack with no layer, which wasn't the check's zero, they were 0.05 V off. The measured values were interpolated or scaled from other doses, and the other elements and quantities are unchecked at this one. No measured shift was compared for Ge. Measured with La alone, in other stacks: −55 mV for each 10¹⁴/cm² (Suarez-Segovia et al., IEEE Electron Device Letters), and −0.35 V from a cap of unknown dose (Sato et al., VLSI Symposium 2008).", "limits": "There is no silicon channel, gate metal or fixed charge, and the layer was put at the interface by hand. The potentials have no explicit long-range electrostatics. PET-MAD's energies favour large dipoles more than r²SCAN's do, so it probably exaggerates differences between layers. The slab's free faces can set its gap. The melt's height is fixed by an assumed volume for each oxide, which the added thickness mostly repeats.", "note": "This is one small glass. Its step scatters from glass to glass by 0.6 to 1.2 V, depending on the layer, so only the mean of many is a prediction. A state's shares are as the DFT code divides it among the atoms, and another division would give other shares.", "zero_of_the_shifts": "The blank only adds HfO₂ to HfO₂, which should shift nothing, yet its vacuum step lies 0.21 ± 0.05 V from that of the stack with no layer, for an unknown cause. So the zero of these shifts is unsure by about that much, and those from the blank were mostly more negative than the measured ones.", "threshold_shift_of_all_cells_V": {"mean": -0.225, "standard_error": 0.069, "cells": 127, "mean_from_the_stack_with_no_layer": -0.007}, "r2SCAN": {"vacuum_step_hafnia_less_silica_eV": -0.515, "slab_gap_eV": 3.89, "highest_filled_state_shares": {"O": 0.94, "Si": 0.0, "Hf": 0.06, "Ge": 0.0, "La": 0.0}, "lowest_empty_state_shares": {"O": 0.59, "Si": 0.1, "Hf": 0.06, "Ge": 0.13, "La": 0.11}, "threshold_shift_V": -1.156, "largest_force_left_eV_per_angstrom": 0.093, "dopants": {"Ge": {"effective_coordination_number": 3.95, "oxygen_bond_angstrom": 1.765, "share_of_its_oxygens_on_Si": 0.25, "share_of_its_oxygens_on_Hf": 0.62}, "La": {"effective_coordination_number": 4.12, "oxygen_bond_angstrom": 2.345, "share_of_its_oxygens_on_Si": 0.33, "share_of_its_oxygens_on_Hf": 0.56}}, "Si_O_Si_bridges": 44, "oxygens_on_one_Si": 8, "O_O_bonds": 0}, "structure_from_the_learned_potentials": {"cell_angstrom": [10.5, 10.5, 28.0], "elements": "O Si O O O O O O O O O O O Si Si Si O O Si Si O O O O Si Si O Si Si O Si O Si O O O O Si O Si Si O O O Si O O O O O Si O O O O O O O Si O Si O Si O O Si Si Si Si O O O Hf O O Hf Hf O O O O O O O O O O O O Hf O O O Hf O Hf O O O O O O Hf O Hf O O Hf Hf Hf O O Hf O O O Hf Hf O O O O Hf O Hf Hf O Hf O Hf O Hf O O Hf Hf O O O Hf O O O Hf O O Ge O O La Ge O O La O", "tags": "01100111000100001100110111110001100100111000001010010110000111100011001111121122222111212221111211212221112211212222112211212122112221122211121211111111111", "positions_angstrom": [[9.02, 7.674, 6.114], [7.687, 8.363, 12.37], [3.267, 6.708, 10.821], [6.569, 7.898, 8.724], [5.704, 0.952, 7.766], [2.867, 8.47, 12.532], [7.33, 6.745, 12.454], [2.617, 1.844, 9.585], [7.184, 9.766, 6.176], [5.627, 4.313, 5.548], [6.888, 3.154, 7.433], [1.306, 3.466, 11.302], [9.786, 10.264, 6.074], [10.114, 6.482, 6.452], [3.222, 9.884, 6.394], [6.782, 3.162, 5.804], [7.336, 8.791, 19.148], [2.394, 5.842, 13.321], [4.653, 4.762, 6.814], [9.652, 3.538, 6.089], [5.723, 6.076, 10.431], [0.846, 6.057, 10.512], [3.261, 10.345, 7.946], [5.842, 2.84, 9.788], [6.023, 5.911, 12.001], [2.27, 6.112, 9.734], [1.992, 9.837, 10.23], [0.335, 6.944, 17.202], [9.175, 4.836, 8.711], [6.327, 1.685, 5.314], [5.993, 0.391, 6.242], [6.658, 10.246, 9.968], [2.727, 9.848, 11.701], [0.166, 2.249, 5.947], [3.303, 5.57, 6.389], [10.04, 4.822, 12.624], [5.41, 5.811, 7.78], [2.508, 6.942, 6.806], [6.118, 1.558, 11.933], [5.45, 2.947, 11.347], [7.606, 8.99, 9.416], [2.224, 7.022, 8.399], [3.272, 8.268, 6.314], [9.987, 6.098, 8.044], [8.67, 9.215, 6.605], [1.891, 0.118, 5.773], [8.296, 8.487, 10.82], [4.352, 3.371, 7.65], [8.513, 9.31, 16.751], [10.084, 5.055, 5.642], [0.534, 0.724, 6.476], [9.61, 4.222, 10.151], [1.067, 7.062, 6.095], [1.85, 0.394, 12.585], [3.868, 3.187, 11.469], [8.748, 9.251, 8.226], [8.274, 3.358, 5.233], [9.363, 3.619, 7.672], [5.638, 2.512, 8.239], [6.222, 4.212, 12.107], [5.831, 10.488, 11.371], [4.804, 6.484, 12.86], [0.255, 4.74, 11.233], [4.597, 10.316, 5.674], [0.81, 0.624, 8.106], [6.348, 6.304, 8.98], [2.619, 3.233, 10.393], [3.238, 6.864, 12.454], [2.168, 0.381, 8.996], [7.698, 5.417, 8.975], [4.218, 10.434, 11.332], [2.697, 4.55, 9.428], [7.192, 7.496, 17.396], [8.475, 8.906, 13.644], [7.429, 0.839, 18.497], [2.006, 0.728, 22.335], [1.755, 9.775, 18.527], [7.635, 6.554, 15.693], [3.755, 7.126, 22.766], [3.755, 9.933, 22.707], [7.254, 9.935, 22.715], [7.257, 1.877, 22.765], [3.756, 4.684, 22.712], [0.228, 10.418, 15.129], [2.856, 5.765, 17.006], [9.094, 1.587, 16.272], [8.996, 4.73, 20.759], [5.301, 6.513, 17.508], [9.004, 7.452, 20.951], [9.005, 0.73, 22.337], [5.504, 9.978, 20.753], [9.388, 1.02, 13.186], [0.041, 6.047, 15.816], [5.72, 10.182, 18.673], [7.299, 3.45, 19.061], [2.006, 5.978, 22.339], [7.318, 5.992, 18.811], [1.487, 8.126, 17.14], [8.994, 9.979, 20.753], [5.922, 3.682, 16.844], [7.253, 4.686, 22.72], [5.504, 4.73, 20.758], [5.507, 0.729, 22.338], [1.658, 3.277, 16.884], [5.655, 4.725, 18.503], [3.655, 8.877, 18.847], [3.755, 1.874, 22.765], [0.256, 3.315, 21.239], [7.431, 2.468, 17.179], [2.03, 4.458, 18.443], [2.003, 4.726, 20.756], [0.967, 2.373, 14.5], [3.757, 8.564, 21.236], [2.006, 2.2, 20.947], [5.506, 7.451, 20.953], [2.003, 9.975, 20.752], [8.502, 10.407, 15.069], [9.206, 5.14, 18.79], [0.253, 9.934, 22.704], [0.256, 7.126, 22.765], [6.676, 0.792, 15.451], [0.16, 0.684, 18.329], [0.256, 8.563, 21.235], [0.117, 8.804, 19.191], [7.256, 3.32, 21.242], [9.014, 10.022, 18.599], [7.257, 7.128, 22.767], [3.756, 3.315, 21.239], [0.197, 3.638, 19.171], [4.553, 0.482, 15.796], [0.257, 1.875, 22.764], [9.004, 5.98, 22.342], [5.508, 2.202, 20.953], [3.788, 9.063, 15.568], [3.744, 7.731, 17.006], [5.506, 5.979, 22.343], [9.006, 2.203, 20.951], [0.254, 4.684, 22.71], [2.318, 0.426, 17.008], [0.702, 1.553, 16.516], [3.844, 3.837, 19.091], [2.005, 7.449, 20.949], [5.722, 8.963, 17.126], [7.255, 8.569, 21.239], [9.275, 7.071, 17.744], [6.331, 9.321, 12.362], [8.862, 5.34, 15.631], [3.818, 2.001, 14.874], [8.81, 4.208, 17.06], [8.555, 3.153, 12.7], [0.582, 0.864, 13.677], [0.671, 5.994, 18.506], [8.32, 4.106, 14.566], [2.709, 4.044, 14.861], [4.875, 1.086, 17.653]]}, "structure_after_r2SCAN": {"cell_angstrom": [10.5, 10.5, 28.0], "elements": "O Si O O O O O O O O O O O Si Si Si O O Si Si O O O O Si Si O Si Si O Si O Si O O O O Si O Si Si O O O Si O O O O O Si O O O O O O O Si O Si O Si O O Si Si Si Si O O O Hf O O Hf Hf O O O O O O O O O O O O Hf O O O Hf O Hf O O O O O O Hf O Hf O O Hf Hf Hf O O Hf O O O Hf Hf O O O O Hf O Hf Hf O Hf O Hf O Hf O O Hf Hf O O O Hf O O O Hf O O Ge O O La Ge O O La O", "tags": "01100111000100001100110111110001100100111000001010010110000111100011001111121122222111212221111211212221112211212222112211212122112221122211121211111111111", "positions_angstrom": [[9.02, 7.674, 6.114], [7.776, 8.277, 12.313], [3.319, 6.791, 10.749], [6.569, 7.898, 8.724], [5.704, 0.952, 7.766], [2.891, 8.47, 12.507], [7.338, 6.689, 12.432], [2.595, 1.848, 9.59], [7.184, 9.766, 6.176], [5.627, 4.313, 5.548], [6.888, 3.154, 7.433], [1.272, 3.477, 11.322], [9.786, 10.264, 6.074], [10.114, 6.482, 6.452], [3.222, 9.884, 6.394], [6.782, 3.162, 5.804], [7.937, 8.586, 18.84], [2.393, 5.76, 13.119], [4.653, 4.762, 6.814], [9.652, 3.538, 6.089], [5.723, 6.029, 10.421], [0.87, 6.076, 10.538], [3.261, 10.345, 7.946], [5.823, 2.831, 9.791], [6.028, 5.87, 11.987], [2.284, 6.125, 9.744], [2.014, 9.789, 10.182], [0.933, 6.685, 16.863], [9.175, 4.836, 8.711], [6.327, 1.685, 5.314], [5.993, 0.391, 6.242], [6.804, 10.262, 9.954], [2.846, 9.804, 11.6], [0.166, 2.249, 5.947], [3.303, 5.57, 6.389], [9.938, 4.85, 12.618], [5.41, 5.811, 7.78], [2.508, 6.942, 6.806], [6.135, 1.51, 11.901], [5.438, 2.901, 11.356], [7.647, 8.951, 9.406], [2.224, 7.022, 8.399], [3.272, 8.268, 6.314], [9.987, 6.098, 8.044], [8.67, 9.215, 6.605], [1.891, 0.118, 5.773], [8.346, 8.367, 10.756], [4.352, 3.371, 7.65], [9.04, 9.083, 16.504], [10.084, 5.055, 5.642], [0.534, 0.724, 6.476], [9.633, 4.245, 10.147], [1.067, 7.062, 6.095], [2.157, 0.534, 12.392], [3.855, 3.138, 11.489], [8.748, 9.251, 8.226], [8.274, 3.358, 5.233], [9.363, 3.619, 7.672], [5.638, 2.512, 8.239], [6.203, 4.171, 12.118], [5.933, 10.435, 11.329], [4.806, 6.447, 12.844], [0.248, 4.783, 11.274], [4.597, 10.316, 5.674], [0.81, 0.624, 8.106], [6.348, 6.304, 8.98], [2.593, 3.228, 10.424], [3.253, 6.861, 12.39], [2.168, 0.381, 8.996], [7.698, 5.417, 8.975], [4.347, 10.277, 11.143], [2.712, 4.554, 9.472], [7.792, 7.273, 17.074], [8.686, 8.8, 13.498], [7.922, 0.643, 18.236], [2.579, 0.519, 22.032], [2.311, 9.512, 18.226], [8.235, 6.257, 15.381], [4.328, 6.918, 22.464], [4.328, 9.724, 22.404], [7.827, 9.726, 22.412], [7.83, 1.668, 22.462], [4.328, 4.475, 22.409], [0.656, 10.311, 14.82], [3.398, 5.528, 16.651], [9.654, 1.263, 16.262], [9.568, 4.522, 20.456], [5.878, 6.293, 17.175], [9.577, 7.243, 20.648], [9.578, 0.521, 22.034], [6.077, 9.77, 20.45], [9.663, 0.992, 12.993], [0.633, 5.693, 15.525], [6.27, 9.941, 18.371], [7.822, 3.244, 18.777], [2.579, 5.769, 22.036], [7.908, 5.799, 18.501], [2.062, 7.885, 16.798], [9.567, 9.77, 20.45], [6.442, 3.509, 16.572], [7.826, 4.477, 22.418], [6.077, 4.521, 20.455], [6.08, 0.52, 22.036], [2.27, 3.024, 16.673], [6.223, 4.538, 18.222], [4.215, 8.623, 18.538], [4.328, 1.666, 22.462], [0.829, 3.106, 20.936], [7.949, 2.295, 16.89], [2.604, 4.255, 18.185], [2.576, 4.517, 20.454], [1.281, 2.36, 14.359], [4.33, 8.355, 20.933], [2.579, 1.991, 20.644], [6.078, 7.242, 20.651], [2.576, 9.766, 20.449], [8.941, 10.261, 14.911], [9.807, 4.978, 18.514], [0.826, 9.725, 22.402], [0.829, 6.918, 22.462], [7.186, 0.724, 15.308], [0.82, 0.481, 18.13], [0.829, 8.354, 20.932], [0.665, 8.601, 18.87], [7.828, 3.111, 20.939], [9.562, 9.922, 18.306], [7.83, 6.919, 22.464], [4.329, 3.106, 20.936], [0.779, 3.445, 18.878], [4.904, 0.335, 15.582], [0.83, 1.666, 22.461], [9.577, 5.772, 22.039], [6.081, 1.993, 20.65], [4.353, 8.856, 15.25], [4.344, 7.525, 16.683], [6.079, 5.77, 22.04], [9.578, 1.994, 20.648], [0.827, 4.476, 22.407], [2.859, 0.162, 16.639], [1.255, 1.35, 16.31], [4.416, 3.647, 18.804], [2.578, 7.24, 20.646], [6.292, 8.725, 16.822], [7.828, 8.36, 20.936], [9.876, 6.837, 17.381], [6.456, 9.291, 12.333], [9.425, 5.006, 15.348], [4.24, 1.851, 14.612], [9.422, 3.973, 16.845], [8.575, 2.995, 12.562], [0.861, 0.917, 13.47], [1.271, 5.807, 18.218], [8.693, 3.602, 14.572], [3.096, 3.968, 14.666], [5.307, 0.834, 17.452]]}, "run_times": ["melt and quench of 2 cells with the learned potential PET-MAD, 64 runs (155 atoms): 2,180 to 5,433 s each on 4 vCPUs (AMD EPYC, Intel Xeon).", "r²SCAN relaxation, 128 runs (155 atoms): 104 to 811 s each on 16 vCPUs (AMD EPYC, Intel Xeon).", "HSE06 single point, 4 runs (155 atoms): 494 to 588 s each on 16 vCPUs (AMD EPYC)."]}